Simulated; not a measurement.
{"formula": "La2Rh3PdSb4", "space_group": "P-4m2", "property": "orbital make-up of the electronic states", "method": {"name": "r²SCAN, with Löwdin's projections of the states", "program": "our DFT code", "known_error": "In our tests on 61 crystals, our DFT code and VASP agreed within 0.05 eV on a centre and 1 point on a share nine times in ten, but another choice of orbitals often changes a share by 10 to 60% of itself, and typically moves a centre by 0.1 eV, or by 0.3 for an early metal's d and 0.7 for a metal's p."}, "notes": ["Our DFT code projects the states on free atoms' orbitals, made orthogonal by Löwdin's method, and our own script averages over energy, so counts and shares are approximate.", "A shell's centre is the mean energy of the middle 80% of its filled states, over all its element's atoms, and its marks are the means around their 10% and 90% points. Its count includes its share of the bonds, so a formally empty shell has one too.", "Energies are from the Fermi level, and states are counted down to −12 eV, or −17 for La 5d, Sb 5s and Sb 5p. A shell may have gaps between its marks, so its centre is a mean and needn't be a level. Weight in a distant band can pull a mark far out, and the centre too.", "Densities of states are of both spins, and are converged to about 5%, except beside narrow peaks and in dips. Those at the Fermi level are averaged over about 0.1 eV, so beside a steep edge they take in its tail.", "The rest of the states lies in shells that aren't named, such as most elements' outer s, or in no orbital, as between the atoms. Most metals' empty p shells aren't projected on, so their neighbours' counts and shares take in part of that weight.", "The d shell of La is wide enough to take in part of the neighbours' states, so its weight in the filled states and at the Fermi level can be too high.", "The f shell of La is empty in the free atom, so its count is mixed in from other states, and its weight in the filled states and at the Fermi level depends much on the projection.", "These states are calculated without spin–orbit coupling, which would split Sb 5p."], "values": {"filled_shells": {"La 5d": {"electrons_per_atom": 2.1, "centre_eV": -2.41, "lower_mark_eV": null, "upper_mark_eV": -0.3}, "La 4f": {"electrons_per_atom": 0.2, "centre_eV": -1.72, "lower_mark_eV": -4.9, "upper_mark_eV": -0.2}, "Rh 4d": {"electrons_per_atom": 8.5, "centre_eV": -2.63, "lower_mark_eV": -4.7, "upper_mark_eV": -1.0}, "Pd 4d": {"electrons_per_atom": 9.3, "centre_eV": -3.33, "lower_mark_eV": -4.7, "upper_mark_eV": -1.7}, "Sb 5s": {"electrons_per_atom": 1.5, "centre_eV": -10.13, "lower_mark_eV": -11.3, "upper_mark_eV": -5.8}, "Sb 5p": {"electrons_per_atom": 3.3, "centre_eV": -3.72, "lower_mark_eV": -5.7, "upper_mark_eV": -0.8}}, "states_at_the_fermi_level_per_eV_per_atom": 0.58, "mean_states_per_eV_per_atom_in_ranges_from_the_fermi_level": {"−1.5 to 0 eV": 0.67, "−0.3 to 0 eV": 0.63, "0 to 0.3 eV": 0.5, "0 to 1.5 eV": 0.41}, "shares_at_the_fermi_level_percent": {"Rh 4d": 34, "Sb 5p": 24, "La 5d": 22, "Pd 4d": 6, "Sb 5s": 5, "La 4f": 4, "the rest": 6}, "states_at_the_fermi_level_per_eV_per_atom_of_its_element": {"La 5d": 0.64, "La 4f": 0.12, "Rh 4d": 0.65, "Pd 4d": 0.32, "Sb 5s": 0.073, "Sb 5p": 0.34}}, "structure": {"cell": {"a": 4.622, "c": 10.321}, "sites": [["La", "2g", 0, 0.5, 0.2472], ["Rh", "1a", 0, 0, 0], ["Rh", "2g", 0, 0.5, 0.6176], ["Pd", "1b", 0.5, 0.5, 0], ["Sb", "1c", 0.5, 0.5, 0.5], ["Sb", "1d", 0, 0, 0.5], ["Sb", "2g", 0, 0.5, 0.8691]], "relaxed_in": "r²SCAN", "starting_structure": "a calculated one from the Alexandria database"}, "ground_state": {"method": "r²SCAN", "program": "our DFT code", "energy_above_hull_meV_per_atom": 11, "magnetic_order": "none"}, "notes_on_the_results": {"notes": ["Part of La 5d lies far down, among the s bands, which pull its lower mark down to −7.6 eV, so that isn't given as a value.", "Within 1.5 eV of the Fermi level the density of states, per eV and atom and averaged over about 0.1 eV, is highest (0.85) at the lower end of that range. Within 1.5 eV of the Fermi level it is lowest (0.30) at +1.00 eV."]}, "run_times": {"this_property": ["Our DFT code, r²SCAN single point with density of states (10 atoms, 256 k-points, 1,372-point k-mesh for the density of states): 36 s on 16 vCPUs (AMD EPYC)."]}}